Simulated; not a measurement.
{"formula": "Li2Ni(CO3)2·4H2O", "space_group": "P2_1/c", "property": "magnetic ground state among collinear orders", "method": {"name": "r²SCAN+U+rVV10 (U = 2.4 eV on Ni)", "program": "dft", "known_error": "On oxides and halides with a U in our tests, it told rightly whether a magnet has a net moment or is an antiferromagnet in 158 of 184, missed measured ordered moments by 0.3 μB on average, and gave an order to 10 of 11 that really have none. Its competing phases and elements may have used any of our builds. Put on one zero, their energies agreed within 0.13 meV per atom in nine of ten, but about one magnetic run in fifty ended in another state."}, "notes": ["The moments are spins alone, and a site's is that within a sphere whose radius is about 0.4 of its atom's shortest bond.", "In our tests on oxides of divalent Mn or Ni, the gap in r²SCAN with a U was mostly too narrow, by up to 1.8 eV."], "caution": "Some of these results are doubtful; see the notes after them.", "structure": {"cell": {"a": 5.807, "b": 5.536, "c": 12.104, "beta": 108.9}, "sites": [["Li", "4e", 0.2488, 0.2625, 0.8476], ["Ni", "2a", 0, 0, 0], ["H", "4e", 0.1785, 0.7073, 0.3619], ["H", "4e", 0.251, 0.6716, 0.9889], ["H", "4e", 0.3351, 0.1664, 0.5658], ["H", "4e", 0.4532, 0.0863, 0.092], ["C", "4e", 0.2732, 0.6516, 0.1879], ["O", "4e", 0.1, 0.6934, 0.6531], ["O", "4e", 0.1114, 0.7139, 0.9188], ["O", "4e", 0.3058, 0.5428, 0.2853], ["O", "4e", 0.3285, 0.172, 0.0289], ["O", "4e", 0.4122, 0.6033, 0.1262]], "relaxed_in": "r²SCAN+U+rVV10 (U = 2.4 eV on Ni)", "starting_structure": "a calculated one from the Alexandria database"}, "values": {"magnetic_order": "ferromagnetic", "kind_of_order_is_decided_in_this_method": false, "net_moment_μB_per_formula_unit": 2.0, "magnetisation_T": 0.13, "site_moments_μB": {"Ni": 1.72}, "list_of_orders": [{"order": "spins opposed in none of the Ni–Ni pairs at 5.54 Å, all at 5.81 Å and all at 6.66 Å", "energy_meV_per_magnetic_atom": -0.1}, {"order": "spins opposed in none of the Ni–Ni pairs at 5.54 Å, all at 5.81 Å and half at 6.66 Å", "energy_meV_per_magnetic_atom": 0.0}, {"order": "spins opposed in none of the Ni–Ni pairs at 5.54 Å, all at 5.81 Å and none at 6.66 Å", "energy_meV_per_magnetic_atom": 0.0}, {"order": "spins opposed in all of the Ni–Ni pairs at 5.54 Å, all at 5.81 Å and half at 6.66 Å", "energy_meV_per_magnetic_atom": 0.0}, {"order": "parallel spins", "energy_meV_per_magnetic_atom": 0}]}, "ground_state": {"method": "r²SCAN+U+rVV10", "program": "dft", "energy_above_hull_meV_per_atom": 33}, "notes_on_the_results": {"notes": ["By their coarse meshes of k-points, the list's energies can be several meV off.", "The lowest orders that were compared lie within 1 meV per magnetic atom of each other, so in this method the crystal would order only below about 10 K, if at all, unless other pairs of spins couple more strongly.", "The magnetic order is undecided, since the lowest states are too close to rank with confidence. One of them has opposed spins and no net moment, and the values are for another.", "This is the lowest state found from nine collinear starts. The list's distances and energies, per Ni, are from rougher runs with fewer k-points, on the structure relaxed from parallel spins. The differences below zero are too small for those runs to tell, and the lowest had no final run. In the rougher runs, an opposed order at −0.1 meV per Ni has a gap in r²SCAN+U+rVV10 that is 0.08 eV wider than parallel spins'. The list leaves out further states, from 0.0 up."]}}